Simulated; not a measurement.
{"formula": "RbCuZrSe3", "space_group": "Cmcm", "property": "the gap in a hybrid made for molecules, with unscreened exchange at long range", "method": {"name": "a long-range corrected hybrid, starting from the crystal as relaxed in r²SCAN+rVV10", "program": "dft", "settings": {"hybrid": "LC-wPBE"}, "run_in": "LC-ωPBE", "as_run": ["The DFT code calculated the crystal as relaxed in r²SCAN+rVV10, with no atom moved, in LC-ωPBE, which has no exact exchange at short range and 100% at long range, on PBE."], "in_general": "CAM-B3LYP (Yanai et al., 2004) and LC-ωPBE (Vydrov and Scuseria, 2006) lack a crystal's screening. Spin–orbit coupling and zero-point motion are left out. Allowing for those, in our tests CAM-B3LYP's gaps were 1 to 3 eV too wide in semiconductors and main-group oxides, and LC-ωPBE's 4 to 5, reaching 5 and 7 with partly filled d shells. CAM-B3LYP was within about 1 eV in alkali halides and alkaline-earth fluorides. The DFT code gives the levels and the moments. Our own scripts find the band edges, taking levels between the k-mesh's points from a like hybrid of shorter range."}, "notes": ["The DFT code calculated the crystal as relaxed in r²SCAN+rVV10, with no atom moved, in LC-ωPBE, which has no exact exchange at short range and 100% at long range, on PBE."], "values": {"band_gap_by_LC-ωPBE_in_eV": 5.33}, "structure": {"cell": {"a": 3.891, "b": 15.067, "c": 10.187}, "sites": [["Rb", "4c", 0, 0.2543, 0.25], ["Cu", "4c", 0, 0.5346, 0.25], ["Zr", "4a", 0, 0, 0], ["Se", "4c", 0, 0.9374, 0.25], ["Se", "8f", 0, 0.3791, 0.5518]], "relaxed_in": "r²SCAN+rVV10", "starting_structure": "a calculated one from the Alexandria database"}, "notes_on_the_results": {"notes": ["Band gap (LC-ωPBE): 5.33 eV, indirect, from Γ to the zone-boundary point k = (0, 1, 0). The least direct gap is 5.35 eV, at Γ. r²SCAN+rVV10's own gap is 0.48 eV, and direct. Here k is in the reciprocal axes of the conventional cell."]}, "run_times": {"this_calculation": ["LC-ωPBE single point (12 atoms, 81 k-points): 1.8 min on 16 vCPUs (AMD EPYC).", "The DFT code, double-range-separated hybrid single point with band energies (12 atoms, 81 k-points, bands at 5 k-points): 3.3 min on 16 vCPUs (AMD EPYC).", "Together these used 82 vCPU-minutes."]}}